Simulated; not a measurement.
{"formula": "ZrCuSi", "space_group": "P4/nmm", "property": "electric field gradients and quadrupole couplings", "method": {"name": "r²SCAN", "program": "dft", "known_error": "In our tests on 74 crystals, 83 quadrupole couplings of various elements lay typically 10% from the measured ones, and within 25% four times in five, though small ones can be far off."}, "notes": ["The gradients are for atoms at rest. Vzz is the tensor's principal value of largest size. A coupling is the size of eQVzz/h, for the isotope's tabulated quadrupole moment Q (Stone, IAEA, INDC(NDS)-0833, 2021)."], "caution": "Some of these results are doubtful; see the notes after them.", "values": {"sites": {"Zr": {"Vzz_1e21_V_per_m2": 0.72, "asymmetry": 0.0, "isotope": "91Zr", "quadrupole_coupling_size_MHz": 3.07, "highest_NQR_line_MHz": 0.921}, "Cu": {"Vzz_1e21_V_per_m2": -0.89, "asymmetry": 0.0, "Vzz_axis": "along c", "isotope": "63Cu", "quadrupole_coupling_size_MHz": 4.74, "highest_NQR_line_MHz": 2.37}, "Si": {"Vzz_1e21_V_per_m2": 0.97, "asymmetry": 0.0}}}, "structure": {"origin_choice": 2, "cell": {"a": 3.756, "c": 6.624}, "sites": [["Zr", "2c", 0.25, 0.25, 0.3468], ["Cu", "2a", 0.75, 0.25, 0], ["Si", "2c", 0.25, 0.25, 0.7679]], "relaxed_in": "r²SCAN", "starting_structure": "a calculated one from the Alexandria database"}, "ground_state": {"method": "r²SCAN", "program": "dft", "energy_above_hull_meV_per_atom": 0, "magnetic_order": "none"}, "notes_on_the_results": {"notes": ["By Löwdin's projections, Cu's d orbitals hold 9.68 electrons, and dxy + dx²−y² − (dxz + dyz)/2 − dz² is +0.05, with z along the axis of Vzz. These counts move charge from anions to cations, so they compare only between sites with like neighbours, and to about 0.03 electron. A positive imbalance makes Vzz more positive, but uneven p orbitals, which aren't counted, often outweigh it.", "At Zr and Si, a coarser mesh of k-points may change the gradient by up to a quarter, or by 0.04 × 10²¹ V/m² where it is small."]}, "run_times": {"this_property": ["r²SCAN single point with electric field gradients (6 atoms, 4,096 k-points): 10 s on 16 vCPUs (AMD EPYC).", "r²SCAN single point with electric field gradients (6 atoms, 1,960 k-points): 16 s on 4 vCPUs (AMD EPYC).", "r²SCAN single point (6 atoms, 968 k-points): 12 s on 4 vCPUs (AMD EPYC).", "Together these used 4.5 vCPU-minutes."]}}